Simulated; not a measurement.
{"formula": "NaGeSbO5", "space_group": "Pna2_1", "property": "spin–orbit splittings at the band edges", "method": {"name": "r²SCAN with spin–orbit coupling", "program": "dft", "known_error": "In our tests on 11 semiconductors with no atom heavier than tellurium, r²SCAN's split-off energies were typically 5% under the measured ones (in Carrier and Wei, arXiv:cond-mat/0403409), while its gaps are usually too narrow, and its spin splittings have had only one test against measurement (Sakano et al., arXiv:1205.3005)."}, "notes": ["The bands, and so the gap, were made self-consistent with spin–orbit coupling, with no atom moved.", "The remaining notes are on the crystal's structure and ground state.", "A real form can lie above another if it is made at high pressure or temperature. DFT can also misrank two forms, as r²SCAN puts rutile above anatase, and hcp Co above bcc.", "The gap in r²SCAN is typically 20 to 30% too narrow, by our tests."], "caution": "The crystal's structure or ground state is in some doubt; see the notes after the results.", "values": {"r²SCAN_gap_without_the_coupling_eV": 3.34, "r²SCAN_gap_with_the_coupling_eV": 3.34, "valence_top_at": "Γ", "conduction_bottom_at": "Γ", "valence_spin_splitting_meV": 0, "valence_spin_splitting_coefficient_α_eV_Å": "under 0.05", "conduction_spin_splitting_meV": 0, "conduction_spin_splitting_coefficient_α_eV_Å": "under 0.05"}, "structure": {"cell": {"a": 13.027, "b": 6.419, "c": 10.76}, "sites": [["Na", "4a", 0.0992, 0.2259, 0], ["Na", "4a", 0.1605, 0.8006, 0.323], ["Ge", "4a", 0.0189, 0.3141, 0.3329], ["Ge", "4a", 0.188, 0.0403, 0.5994], ["Sb", "4a", 0.1147, 0.534, 0.5881], ["Sb", "4a", 0.2259, 0.7793, 0.8621], ["O", "4a", 0.0141, 0.4054, 0.179], ["O", "4a", 0.0287, 0.5306, 0.4321], ["O", "4a", 0.0797, 0.8619, 0.8715], ["O", "4a", 0.0968, 0.2366, 0.6162], ["O", "4a", 0.1168, 0.8313, 0.544], ["O", "4a", 0.1316, 0.1682, 0.345], ["O", "4a", 0.1952, 0.5577, 0.741], ["O", "4a", 0.2095, 0.5691, 0.9945], ["O", "4a", 0.242, 0.4969, 0.4875], ["O", "4a", 0.247, 0.5018, 0.2399]], "relaxed_in": "r²SCAN", "starting_structure": "a measured one from the Crystallography Open Database"}, "ground_state": {"method": "r²SCAN", "program": "dft", "energy_above_hull_meV_per_atom": 37, "magnetic_order": "none"}, "notes_on_the_results": {"notes": ["Without the coupling, neither edge is a threefold level that lies clear of the other bands, so no split-off energy is given.", "Spins at the valence edge: the band's two branches lie within 1 meV of each other. Near Γ they have no splitting that is linear in k, or one with a coefficient under 0.05 eV Å.", "Spins at the conduction edge: the band's two branches lie within 1 meV of each other. Near Γ they have no splitting that is linear in k, or one with a coefficient under 0.05 eV Å.", "The remaining notes are on the crystal's structure and ground state.", "The crystal lies 37 meV per atom above another structure of this formula, a measured one (COD 1534480) in space group C2/c."]}, "run_times": {"this_property": ["r²SCAN+SOC single point with band energies (64 atoms, 12 k-points, with a search for the band edges over many further k-points): 11 min on 16 vCPUs (Intel Xeon)."]}}